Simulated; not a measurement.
{"formula": "YAu2Ga", "space_group": "R-3m", "property": "plasma frequency and Fermi velocity", "method": {"name": "r²SCAN", "program": "The DFT code and BoltzTraP2 26.3.1", "known_error": "In our tests on 28 metals, its plasma frequencies missed the measured ones by 13% in the median and were mostly too high, most of all in the magnets Fe and FeSn, at 1.7 and 2.6 times the measured."}, "notes": ["BoltzTraP2 interpolated the bands from 781 irreducible k-points. The sums over the Fermi surface are at 300 K, without spin–orbit coupling. The plasma frequency is Drude's, unscreened. All electrons are taken to have one mean free path λ, which isn't calculated. Correlations that make electrons heavier are left out."], "values": {"plasma_frequency_eV": 6.64, "rms_fermi_velocity_1e5_m_per_s": 9.55, "resistivity_times_mean_free_path_1e-16_ohm_m2": 11.0, "lowest_plasma_frequency_eV": 5.43, "highest_plasma_frequency_eV": 7.16, "resistivity_times_mean_free_path_along_best_axis_1e-16_ohm_m2": 9.79, "resistivity_times_mean_free_path_along_worst_axis_1e-16_ohm_m2": 14.6}, "structure": {"cell": {"a": 4.587, "c": 13.228}, "sites": [["Y", "3a", 0, 0, 0], ["Au", "6c", 0, 0, 0.2282], ["Ga", "3b", 0, 0, 0.5]], "relaxed_in": "r²SCAN", "starting_structure": "a calculated one from the Alexandria database"}, "ground_state": {"method": "r²SCAN", "program": "dft", "energy_above_hull_meV_per_atom": 77, "magnetic_order": "none"}, "notes_on_the_results": {"notes": ["The plasma frequency is 7.16 eV in the ab plane and 5.43 along c, with a root mean square of 6.64. On their own k-mesh, these sums have 0.37 states per eV and atom at the Fermi level.", "The resistivity times λ is 9.79 × 10⁻¹⁶ Ω m² in the ab plane and 14.6 along c, with a harmonic mean of 11.0.", "The remaining notes are on the crystal's structure and ground state.", "Another structure of this formula, one from Alexandria in space group P6_3/mmc, lies 59 meV per atom below the crystal."]}, "run_times": {"this_property": ["r²SCAN single point with band energies, 4 runs (4 atoms, 675 k-points): from 13 s (bands at 111 k-points) to 23 s (bands at 320 k-points) on 4 vCPUs (Intel Xeon), summing to 78 s.", "r²SCAN single point with band energies (4 atoms, 675 k-points, bands at 781 k-points): 9 s on 16 vCPUs (Intel Xeon).", "BoltzTraP2, band interpolation and Boltzmann transport, 3 runs (4 atoms, 3 bands): from 7 s (111 irreducible k-points) to 12 s (781 irreducible k-points) on 4 vCPUs (Intel Xeon), summing to 28 s.", "Together these used 9.5 vCPU-minutes."]}}